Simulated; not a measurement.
{"formula": "SmMn2O5", "space_group": "Pbam", "property": "band gap and magnetic moments under pressure", "method": {"name": "r²SCAN+U (U = 1.7 eV on Mn), from cells of slightly less and more volume with the shape and atoms relaxed, at 0 K", "program": "our DFT code", "known_error": "In our tests of r²SCAN on nine mostly stiff crystals without moments, the gap's dE/d ln V was on average 1.0 eV from the measured one and its dE/dP 7 meV per GPa, though a soft crystal's error per GPa can be many times that, and those tests say nothing of a magnet's slopes; none of those tests used our PAW files with 4f in the core."}, "notes": ["With 4f held in the core, the band edges are those of the other electrons, and the real crystal may have a 4f level between them.", "The remaining notes are on the crystal's structure and ground state.", "Sm is calculated as trivalent, with its 4f electrons held in the core, so their moment and levels are left out. Its PAW file is pslibrary's, regenerated with an added f projector that was set by agreement with VASP.", "Sm's empty 4f level may really lie below the conduction band, and narrow the gap.", "In our tests on oxides, the gap in r²SCAN with a U missed measured ones by 0.5 eV on average, and was about as often too wide as too narrow.", "r²SCAN+U can choose the wrong magnetic order, or give one to a crystal that really has none."], "caution": "Some of these results are doubtful; see the notes after them.", "structure": {"cell": {"a": 7.407, "b": 8.589, "c": 5.711}, "sites": [["Sm", "4g", 0.1395, 0.3279, 0], ["Mn", "4e", 0, 0, 0.2565], ["Mn", "4h", 0.0883, 0.6497, 0.5], ["O", "4f", 0, 0.5, 0.2755], ["O", "4g", 0.1592, 0.0531, 0], ["O", "4h", 0.1516, 0.0643, 0.5], ["O", "8i", 0.1006, 0.7941, 0.2467]], "relaxed_in": "r²SCAN+U (U = 1.7 eV on Mn)", "starting_structure": "a calculated one from the Materials Project"}, "values": {"gap_slope_with_pressure_meV_per_GPa": 5.5, "gap_slope_with_log_volume_eV": -0.93, "least_direct_gap_slope_with_log_volume_eV": -0.91, "log_moment_slope_with_log_volume": 0.31, "hydrostatic_bulk_modulus_GPa": 168}, "ground_state": {"method": "r²SCAN+U", "program": "our DFT code", "energy_above_hull_meV_per_atom": 0, "band_gap_eV": 1.8, "magnetic_order_without_4f_moments": "antiferromagnetic"}, "notes_on_the_results": {"notes": ["With 2% less and more volume (steps of 0.02 in ln V), and the shape and atoms relaxed, in the same magnetic order, the pressure changes by +3.50 and −3.23 GPa, which is a bulk modulus of 168 GPa. Each 1% of volume changes a by 0.57%, b by 0.22% and c by 0.22%.", "The r²SCAN+U gap changes by +19 meV when squeezed and by −18 meV when stretched, so dE/d ln V is −0.93 eV and dE/dP is 5.5 meV per GPa.", "The least direct gap changes by +19 meV when squeezed and by −18 meV when stretched, so its dE/d ln V is −0.91 eV and its dE/dP is 5.4 meV per GPa.", "The integral of the spin density's size, which is 0.92 μB per atom, changes by −0.60% when squeezed and by +0.63% when stretched, so d ln m/d ln V is 0.31.", "A slope of under 1 eV in the volume is within the method's error, so even its sign is unsure."]}, "run_times": {"this_property": ["Our DFT code, r²SCAN+U relaxation in a fixed cell, 6 runs (64 atoms, 60 k-points, spin-polarised): from 70 s (3 steps) to 6.0 min (6 steps) on 16 vCPUs, summing to 21 min.", "Our DFT code, r²SCAN+U single point with band energies, 3 runs (64 atoms, 60 k-points, spin-polarised): from 2.2 min (bands at 35 k-points) to 5.5 min (bands at 28 k-points) on 16 vCPUs, summing to 12 min.", "Together these used 8.8 vCPU-hours."]}}